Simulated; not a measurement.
{"formula": "La4Ni3O10", "space_group": "Cmce", "property": "magnetic moments under pressure", "method": {"name": "r²SCAN+U (U = 2.4 eV on Ni), from cells of slightly less and more volume with the shape and atoms relaxed, at 0 K", "program": "dft", "known_error": "In our tests of r²SCAN on three strongly magnetic metals, the net moment's fall with pressure was within 12% of the measured one in two of them, but three times too small in YFe₂, and in 29 crystals whose d ln m/d ln V was 1 or more, another meta-GGA found no magnetic order in half, and typically differed by a factor of two in the rest."}, "notes": ["The remaining notes are on the crystal's structure and ground state.", "r²SCAN+U can choose the wrong magnetic order, or give one to a crystal that really has none."], "caution": "Some of these results are doubtful; see the notes after them.", "structure": {"cell": {"a": 5.423, "b": 27.914, "c": 5.519}, "sites": [["La", "8f", 0, 0.0678, 0.4983], ["La", "8f", 0, 0.1989, 0.4891], ["Ni", "4a", 0, 0, 0], ["Ni", "8f", 0, 0.1388, 0.9979], ["O", "8e", 0.25, 0.0101, 0.25], ["O", "8e", 0.25, 0.1323, 0.25], ["O", "8e", 0.25, 0.3533, 0.25], ["O", "8f", 0, 0.0675, 0.9359], ["O", "8f", 0, 0.2165, 0.0443]], "relaxed_in": "r²SCAN+U (U = 2.4 eV on Ni)", "starting_structure": "a measured one from the Crystallography Open Database"}, "values": {"log_moment_slope_with_log_volume": 0.79, "hydrostatic_bulk_modulus_GPa": 159}, "measured": ["Measured on La4Ni3O10 (monoclinic trilayer Ruddlesden-Popper, P21/c): bulk modulus 188 GPa (powder, 300 K, high-pressure synchrotron XRD)."], "ground_state": {"method": "r²SCAN+U", "program": "dft", "energy_above_hull_meV_per_atom": 0, "magnetic_order": "ferromagnetic", "kind_of_order_is_decided_in_this_method": false}, "notes_on_the_results": {"notes": ["With 2% less and more volume (steps of 0.02 in ln V), and the shape and atoms relaxed, in the same magnetic order, the pressure changes by +3.34 and −3.04 GPa, which is a bulk modulus of 159 GPa. Each 1% of volume changes a by 0.31%, b by 0.33% and c by 0.36%.", "The integral of the spin density's size, which is 0.28 μB per atom, changes by −1.55% when squeezed and by +1.61% when stretched, so d ln m/d ln V is 0.79. The net moment doesn't change.", "Its elastic constants didn't settle whether the structure is mechanically stable, and these results are for it with its symmetry kept.", "The remaining notes are on the crystal's structure and ground state.", "The magnetic order is undecided, since the lowest states are too close to rank with confidence.", "The crystal comes out as a metal with its U, which suits insulators: a U favours moments, and an order of charges or orbitals that would open a gap can be missed."]}, "run_times": {"this_property": ["r²SCAN+U relaxation in a fixed cell, 6 runs (34 atoms, 243 k-points, spin-polarised): from 1.7 min (3 steps) to 4.2 min (6 steps) on 16 vCPUs (AMD EPYC), summing to 18 min."]}}